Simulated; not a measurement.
{"series": "A free film of rutile (P4₂/mnm) SnO2 with (100) faces, 6 layers of cations thick, in a 2×1 cell, at its crystal's own lattice, with n × (O replaced by 2 F) on each face of the cell", "what_changes": "the number n", "about": "These values are gathered from the members' own records, and the series may have further members that aren't given here. A pair of members is compared in the methods that have both. The methods disagree on it if two put it in opposite orders, each by more than any stated margin, and it's otherwise too close to tell if one is within that margin. Signs are counted likewise. A percentage is null where the mean size is within the margin. Agreement between methods doesn't show that they're right.", "quantities": [{"quantity": "the mean surface energy of its two faces, against free HF and H2O at 0 K, in J/m²", "methods_and_checks": ["Single points, in VASP unless another code is named, on r²SCAN+rVV10 structures that the learned potential PET-MAD searched, at 0 K with static nuclei. One-shot HSE06 is HSE06's energy and levels on r²SCAN+rVV10's orbitals, without self-consistency. It hasn't been checked against measurements. A search with twice the effort, from another seed, found a lower form, by over 0.02 J/m², in 3 of 34 films with an ending or moved ions that keep their phase. The largest gain was 0.09 J/m², or 8% of their mean surface energy. The records give the forms so found, but a film with no such start may have missed as much."], "members": [{"member": "n = 1", "r²SCAN+rVV10": 0.852, "r²SCAN": 0.667, "PBEsol": 0.627, "LDA": 0.745, "one-shot HSE06": 0.653}, {"member": "n = 2", "r²SCAN+rVV10": -0.179, "r²SCAN": -0.312, "PBEsol": -0.197, "LDA": -0.242, "one-shot HSE06": -0.219}], "agreement": {"margin": 0.02, "all methods": {"on_each_member's_sign": {"agree": 2, "disagree": 0}, "on_each_pair's_order": {"agree": 1, "disagree": 0}}, "r²SCAN against r²SCAN+rVV10": {"on_each_member's_sign": {"agree": 2, "disagree": 0}, "on_each_pair's_order": {"agree": 1, "disagree": 0}, "mean_difference": -0.159, "mean_absolute_difference_as_percent_of_the_mean_size": 30.8, "mean_absolute_difference_in_changes_between_members_as_percent_of_their_mean_size": 5.0}, "PBEsol against r²SCAN+rVV10": {"on_each_member's_sign": {"agree": 2, "disagree": 0}, "on_each_pair's_order": {"agree": 1, "disagree": 0}, "mean_difference": -0.121, "mean_absolute_difference_as_percent_of_the_mean_size": 23.6, "mean_absolute_difference_in_changes_between_members_as_percent_of_their_mean_size": 20.1}, "LDA against r²SCAN+rVV10": {"on_each_member's_sign": {"agree": 2, "disagree": 0}, "on_each_pair's_order": {"agree": 1, "disagree": 0}, "mean_difference": -0.085, "mean_absolute_difference_as_percent_of_the_mean_size": 16.5, "mean_absolute_difference_in_changes_between_members_as_percent_of_their_mean_size": 4.3}, "one-shot HSE06 against r²SCAN+rVV10": {"on_each_member's_sign": {"agree": 2, "disagree": 0}, "on_each_pair's_order": {"agree": 1, "disagree": 0}, "mean_difference": -0.119, "mean_absolute_difference_as_percent_of_the_mean_size": 23.2, "mean_absolute_difference_in_changes_between_members_as_percent_of_their_mean_size": 15.4}}}, {"quantity": "the film's energy over the compound's usual crystal, against free HF and H2O at 0 K, in meV per cation", "methods_and_checks": ["Single points, in VASP unless another code is named, on r²SCAN+rVV10 structures that the learned potential PET-MAD searched, at 0 K with static nuclei. One-shot HSE06 is HSE06's energy and levels on r²SCAN+rVV10's orbitals, without self-consistency. It hasn't been checked against measurements. A search with twice the effort, from another seed, found a lower form, by over 0.02 J/m², in 3 of 34 films with an ending or moved ions that keep their phase. The largest gain was 0.09 J/m², or 8% of their mean surface energy. The records give the forms so found, but a film with no such start may have missed as much."], "members": [{"member": "n = 1", "r²SCAN+rVV10": 269.5, "r²SCAN": 211.0, "PBEsol": 198.2, "LDA": 235.5, "one-shot HSE06": 206.3}, {"member": "n = 2", "r²SCAN+rVV10": -56.5, "r²SCAN": -98.6, "PBEsol": -62.3, "LDA": -76.5, "one-shot HSE06": -69.4}], "agreement": {"margin": 3.0, "all methods": {"on_each_member's_sign": {"agree": 2, "disagree": 0}, "on_each_pair's_order": {"agree": 1, "disagree": 0}}, "r²SCAN against r²SCAN+rVV10": {"on_each_member's_sign": {"agree": 2, "disagree": 0}, "on_each_pair's_order": {"agree": 1, "disagree": 0}, "mean_difference": -50.3, "mean_absolute_difference_as_percent_of_the_mean_size": 30.9, "mean_absolute_difference_in_changes_between_members_as_percent_of_their_mean_size": 5.0}, "PBEsol against r²SCAN+rVV10": {"on_each_member's_sign": {"agree": 2, "disagree": 0}, "on_each_pair's_order": {"agree": 1, "disagree": 0}, "mean_difference": -38.6, "mean_absolute_difference_as_percent_of_the_mean_size": 23.7, "mean_absolute_difference_in_changes_between_members_as_percent_of_their_mean_size": 20.1}, "LDA against r²SCAN+rVV10": {"on_each_member's_sign": {"agree": 2, "disagree": 0}, "on_each_pair's_order": {"agree": 1, "disagree": 0}, "mean_difference": -27.0, "mean_absolute_difference_as_percent_of_the_mean_size": 16.6, "mean_absolute_difference_in_changes_between_members_as_percent_of_their_mean_size": 4.3}, "one-shot HSE06 against r²SCAN+rVV10": {"on_each_member's_sign": {"agree": 2, "disagree": 0}, "on_each_pair's_order": {"agree": 1, "disagree": 0}, "mean_difference": -38.0, "mean_absolute_difference_as_percent_of_the_mean_size": 23.3, "mean_absolute_difference_in_changes_between_members_as_percent_of_their_mean_size": 15.4}}}, {"quantity": "the film's gap, in eV", "methods_and_checks": ["Single points, in VASP unless another code is named, on r²SCAN+rVV10 structures that the learned potential PET-MAD searched, at 0 K with static nuclei. One-shot HSE06 is HSE06's energy and levels on r²SCAN+rVV10's orbitals, without self-consistency. The crystals' ionisation energies in HSE06, one-shot or self-consistent, against 9 from photoemission on oxides and GaN: 7% off on average (our mark is 10%), and 3 are too large in size; the changes between them are 71% off (mark 50%), and 24 of 27 go the right way. This missed our marks. A search with twice the effort, from another seed, found a lower form, by over 0.02 J/m², in 3 of 34 films with an ending or moved ions that keep their phase. The largest gain was 0.09 J/m², or 8% of their mean surface energy. The records give the forms so found, but a film with no such start may have missed as much. One-shot gaps are wider than self-consistent ones by 10% in TiO2, 32% in CeO2, and within 5% of them in our other compounds that had both."], "members": [{"member": "n = 1", "r²SCAN+rVV10": 2.0, "one-shot HSE06": 3.09}, {"member": "n = 2", "r²SCAN+rVV10": 2.24, "one-shot HSE06": 3.32}], "agreement": {"margin": 0.05, "one-shot HSE06 against r²SCAN+rVV10": {"on_each_member's_sign": {"agree": 2, "disagree": 0}, "on_each_pair's_order": {"agree": 1, "disagree": 0}, "mean_difference": 1.08, "mean_absolute_difference_as_percent_of_the_mean_size": 51.2, "mean_absolute_difference_in_changes_between_members_as_percent_of_their_mean_size": 4.2}}}, {"quantity": "the crystal's ionisation energy through the film's faces, as their mean, in eV", "methods_and_checks": ["Single points, in VASP unless another code is named, on r²SCAN+rVV10 structures that the learned potential PET-MAD searched, at 0 K with static nuclei. One-shot HSE06 is HSE06's energy and levels on r²SCAN+rVV10's orbitals, without self-consistency. The crystals' ionisation energies in HSE06, one-shot or self-consistent, against 9 from photoemission on oxides and GaN: 7% off on average (our mark is 10%), and 3 are too large in size; the changes between them are 71% off (mark 50%), and 24 of 27 go the right way. This missed our marks. A search with twice the effort, from another seed, found a lower form, by over 0.02 J/m², in 3 of 34 films with an ending or moved ions that keep their phase. The largest gain was 0.09 J/m², or 8% of their mean surface energy. The records give the forms so found, but a film with no such start may have missed as much. One-shot gaps are wider than self-consistent ones by 10% in TiO2, 32% in CeO2, and within 5% of them in our other compounds that had both."], "members": [{"member": "n = 1", "r²SCAN+rVV10": 9.1, "one-shot HSE06": 9.97}, {"member": "n = 2", "r²SCAN+rVV10": 9.81, "one-shot HSE06": 10.68}], "agreement": {"margin": 0.05, "one-shot HSE06 against r²SCAN+rVV10": {"on_each_member's_sign": {"agree": 2, "disagree": 0}, "on_each_pair's_order": {"agree": 1, "disagree": 0}, "mean_difference": 0.87, "mean_absolute_difference_as_percent_of_the_mean_size": 9.2, "mean_absolute_difference_in_changes_between_members_as_percent_of_their_mean_size": 0.0}}}, {"quantity": "the energy of the change from the bare film, against free HF and H2O at 0 K, in eV for each (O replaced by 2 F)", "methods_and_checks": ["Single points, in VASP unless another code is named, on r²SCAN+rVV10 structures that the learned potential PET-MAD searched, at 0 K with static nuclei. One-shot HSE06 is HSE06's energy and levels on r²SCAN+rVV10's orbitals, without self-consistency. It hasn't been checked against measurements. A search with twice the effort, from another seed, found a lower form, by over 0.02 J/m², in 3 of 34 films with an ending or moved ions that keep their phase. The largest gain was 0.09 J/m², or 8% of their mean surface energy. The records give the forms so found, but a film with no such start may have missed as much."], "members": [{"member": "n = 1", "r²SCAN+rVV10": -1.574, "r²SCAN": -1.49, "PBEsol": -1.215, "LDA": -1.502, "one-shot HSE06": -1.311}, {"member": "n = 2", "r²SCAN+rVV10": -1.765, "r²SCAN": -1.674, "PBEsol": -1.389, "LDA": -1.687, "one-shot HSE06": -1.483}], "agreement": {"margin": 0.03, "all methods": {"on_each_member's_sign": {"agree": 2, "disagree": 0}, "on_each_pair's_order": {"agree": 1, "disagree": 0}}, "r²SCAN against r²SCAN+rVV10": {"on_each_member's_sign": {"agree": 2, "disagree": 0}, "on_each_pair's_order": {"agree": 1, "disagree": 0}, "mean_difference": 0.0875, "mean_absolute_difference_as_percent_of_the_mean_size": 5.2, "mean_absolute_difference_in_changes_between_members_as_percent_of_their_mean_size": 3.7}, "PBEsol against r²SCAN+rVV10": {"on_each_member's_sign": {"agree": 2, "disagree": 0}, "on_each_pair's_order": {"agree": 1, "disagree": 0}, "mean_difference": 0.367, "mean_absolute_difference_as_percent_of_the_mean_size": 22.0, "mean_absolute_difference_in_changes_between_members_as_percent_of_their_mean_size": 8.9}, "LDA against r²SCAN+rVV10": {"on_each_member's_sign": {"agree": 2, "disagree": 0}, "on_each_pair's_order": {"agree": 1, "disagree": 0}, "mean_difference": 0.075, "mean_absolute_difference_as_percent_of_the_mean_size": 4.5, "mean_absolute_difference_in_changes_between_members_as_percent_of_their_mean_size": 3.1}, "one-shot HSE06 against r²SCAN+rVV10": {"on_each_member's_sign": {"agree": 2, "disagree": 0}, "on_each_pair's_order": {"agree": 1, "disagree": 0}, "mean_difference": 0.272, "mean_absolute_difference_as_percent_of_the_mean_size": 16.3, "mean_absolute_difference_in_changes_between_members_as_percent_of_their_mean_size": 9.9}}}, {"quantity": "the mean surface stress, in N/m", "methods_and_checks": ["Single points, in VASP unless another code is named, on r²SCAN+rVV10 structures that the learned potential PET-MAD searched, at 0 K with static nuclei. One-shot HSE06 is HSE06's energy and levels on r²SCAN+rVV10's orbitals, without self-consistency. It hasn't been checked against measurements. A search with twice the effort, from another seed, found a lower form, by over 0.02 J/m², in 3 of 34 films with an ending or moved ions that keep their phase. The largest gain was 0.09 J/m², or 8% of their mean surface energy. The records give the forms so found, but a film with no such start may have missed as much."], "members": [{"member": "n = 1", "r²SCAN+rVV10": 0.79}, {"member": "n = 2", "r²SCAN+rVV10": -0.57}]}]}